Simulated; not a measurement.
{"formula": "LaY5Sb6", "space_group": "C2/m", "property": "surface energy and work function", "of": {"face": "(0 1 0)", "terminations": ["LaYSb2, with Y2Sb2 at 2.23 Å beneath it as cut", "Y2Sb2, with Y2Sb2 at 2.17 Å beneath it as cut"]}, "method": {"name": "r²SCAN+rVV10 on a slab", "program": "dft", "known_error": "In our r²SCAN tests, work functions were 0.2 eV too low on average and up to 0.7 (37 faces of 16 crystals), and five elements' mean surface energies within 21% of measurement; compounds' are untested."}, "notes": ["The surface stress is rough: in our test on one face of a metal, it went from 0.8 to 1.9 N/m with the mesh and the thickness.", "The cut breaks 10.9 Y–Sb (3.11 to 3.12 Å) and 3.6 La–Sb (3.19 Å) bonds per nm², for the two new faces together.", "The slab's two sides differ, so its energy and stress are their means, and any pair of numbers is in the order of the terminations.", "The slab is bare and stoichiometric. A learned potential (PET-OMat) chose its cut and starting positions, from which r²SCAN+rVV10 relaxed it, with its middle held. A reconstruction may have been missed, and no other thickness was tried.", "The values leave out spin–orbit coupling."], "structure": {"cell": {"a": 7.647, "b": 13.242, "c": 7.649, "beta": 109.48}, "sites": [["La", "2a", 0, 0, 0], ["Y", "2d", 0, 0.5, 0.5], ["Y", "4g", 0, 0.3326, 0], ["Y", "4h", 0, 0.164, 0.5], ["Sb", "4i", 0.2566, 0, 0.7472], ["Sb", "8j", 0.2444, 0.3297, 0.7447]], "relaxed_in": "r²SCAN+rVV10", "starting_structure": "a calculated one from the Alexandria database", "slab": {"atoms": 24, "thickness_A": 13.2, "surface_cell": {"a": 7.65, "b": 7.65, "gamma": 70.5}}}, "values": {"mean_surface_energy_J_per_m2": 1.25, "work_function_eV": [3.7, 3.86], "mean_tensile_surface_stress_averaged_over_directions_N_per_m": 1.0, "outer_atoms_move_out_from_slab_middle_A": [{"La": -0.02, "Y": -0.32, "Sb": 0.11}, {"Sb": 0.16, "Y": -0.19}]}, "ground_state": {"method": "r²SCAN+rVV10", "program": "dft", "energy_above_hull_meV_per_atom": 8, "magnetic_order": "none"}, "notes_on_the_results": {"notes": ["Another cut of this face gives 1.31 J/m²."]}, "run_times": {"this_property": ["The learned potential PET-OMat, first guess at the structure, which DFT may not use (12 atoms): 6 s on 4 vCPUs (Intel Xeon).", "The learned potential PET-OMat, screening and relaxations of candidate slabs, 3 runs (at most 112 atoms): from 22 s (1 face) to 2.2 min (17 faces) on 16 vCPUs, summing to 3.2 min.", "r²SCAN+rVV10 relaxation in a fixed cell, 4 runs (cell with vacuum, 4 steps): from 20 s (24 atoms, 25 k-points) to 63 s (48 atoms, 15 k-points) on 16 vCPUs, summing to 3.0 min.", "r²SCAN+rVV10 single point, 7 runs: from 30 s (12 atoms, 630 k-points) to 2.0 min (48 atoms, 30 k-points, cell with vacuum) on 16 vCPUs, summing to 11 min.", "Together these used 4.6 vCPU-hours.", "These runs were for 4 cuts of its faces together."]}}